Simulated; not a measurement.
{"formula": "La3Ni2B2N3", "space_group": "I4/mmm", "property": "thermal expansion", "method": {"name": "the quasi-harmonic approximation to first order (Grüneisen's relation), by finite displacements in r²SCAN", "program": "The DFT code for the forces and stresses, with our own scripts for the phonons and their sums", "known_error": "In our test of r²SCAN on 24 metals, mostly elements, the mean coefficient near 300 K was typically 10% from the measured one, and nine in ten were within 27%, while along an axis r²SCAN and PBEsol differed by up to 7 × 10⁻⁶/K in seven metals, and by 17 in a layered one."}, "notes": ["The phonons are frozen waves at 2 special wavevectors, in supercells of up to 40 atoms, with the crystal pulled and pushed by up to 0.8%.", "The modes and the stiffness are kept as at 0 K, so above 300 K a real crystal's coefficient usually rises further than these do.", "The full quasi-harmonic approximation, which lets the crystal soften as it swells, is no surer than the first order. Here the full approximation takes each frequency as a straight line in the strain. In our test on seven cubic crystals, a fifth to a third of its rise over the first-order value came from that simplification.", "In our test, a finer set of wavevectors typically moved the Grüneisen parameter of a group of modes by under 0.1, but by up to 0.4, and its mean frequency by up to 6%.", "The listed modes are at the volume of 0 K, and their Grüneisen parameters are for pressure from all sides. A single mode's is less sure than a group's, above all at a low frequency.", "In a metal the axes are much less sure than their mean.", "Left out are defects, melting and other changes of phase, and any anharmonicity beyond the modes' shift with strain.", "A mean coefficient is over the directions, and at one temperature unless a range is named. The bulk moduli are Reuss's bound. Those at 0 and 300 K are the static lattice's at those temperatures' volumes, so they have only the softening that comes from swelling. The modes are grouped by frequency, and their Grüneisen parameters are weighted by heat capacity. Those, the thermal pressures and any compliances are at the volume of 0 K with zero-point motion, and the mean coefficient is the thermal pressure over three times the modulus there.", "Wavevectors q are in the reciprocal axes of the conventional cell."], "caution": "Some of these results are doubtful; see the notes after them.", "values": {"mean_linear_expansion_at_300_K_1e-6_per_K": 10.2, "expansion_by_axis_at_300_K_1e-6_per_K": {"a": 6.3, "b": 6.3, "c": 17.9}, "thermal_pressure_by_axis_at_300_K_MPa_per_K": {"a": 4.1, "b": 4.1, "c": 5.3}, "compliances_at_0_K_per_TPa": {"S11 + S12": 4.75, "S13": -2.5, "S33": 7.27}, "mean_linear_expansion_by_temperature_1e-6_per_K": {"100 K": 5.4, "200 K": 8.8, "300 K": 10.2, "400 K": 10.8, "500 K": 11.2, "700 K": 11.5, "1000 K": null, "1300 K": null}, "mean_linear_expansion_from_300_to_1000_K_1e-6_per_K": null, "fully_quasi_harmonic_expansion_at_300_K_1e-6_per_K": 10.8, "electrons_part_of_expansion_1e-6_per_K": 0.1, "mean_gruneisen_parameter_at_300_K": 1.84, "mean_frequency_by_third_of_the_modes_cm-1": {"lowest": 121, "middle": 237, "highest": 525}, "gruneisen_parameter_by_third_of_the_modes": {"lowest": 1.8, "middle": 2.0, "highest": 1.7}, "part_of_mean_expansion_by_third_of_the_modes_1e-6_per_K": {"lowest": 3.9, "middle": 3.9, "highest": 2.3}, "thermal_pressure_at_300_K_MPa_per_K": 4.5, "zero_point_swelling_percent_of_volume": 0.64, "volume_at_300_K_Å3_per_atom": 14.23, "density_at_300_K_g_per_cm3": 6.97, "static_bulk_modulus_GPa": 151, "bulk_modulus_at_0_K_GPa": 148, "bulk_modulus_at_300_K_GPa": 144, "heat_capacity_at_constant_pressure_at_300_K_J_per_K_mol_atoms": 21.3, "specific_heat_at_300_K_J_per_g_K": 0.357, "electrons_part_of_heat_capacity_J_per_K_mol_atoms": 0.3, "calculated_wavevectors": [{"at": "q = (1/4, 1/4, 1/2)", "percent_of_zone": 50.0, "modes_as_cm-1_and_gruneisen_parameter": [[82, 2.6], [89, 2.2], [91, 0.4], [116, 0.8], [120, 2.2], [129, 2.1], [132, 2.6], [144, 1.8], [153, 1.9], [156, 1.9], [167, 2.4], [175, 2.31], [181, 1.84], [182, 1.94], [216, 1.95], [237, 1.61], [255, 2.35], [309, 1.81], [318, 2.07], [327, 1.67], [338, 1.74], [371, 1.53], [376, 1.63], [400, 1.55], [407, 2.15], [442, 1.93], [454, 1.6], [482, 1.73], [983, 0.53], [992, 0.52]]}, {"at": "q = (1/4, 1/4, 0)", "percent_of_zone": 50.0, "modes_as_cm-1_and_gruneisen_parameter": [[85, 3.4], [87, 0.3], [90, 1.1], [118, 2.1], [124, 0.7], [128, 2.6], [131, 2.2], [144, 1.8], [148, 2.0], [156, 2.0], [172, 2.27], [176, 2.27], [176, 1.92], [182, 2.03], [216, 1.92], [237, 1.57], [256, 2.23], [305, 1.85], [320, 2.0], [329, 1.66], [357, 1.69], [369, 1.49], [380, 1.58], [385, 1.84], [407, 2.13], [445, 1.9], [453, 1.61], [482, 1.73], [984, 0.5], [990, 0.55]]}]}, "measured": ["Measured: density 6.942 g/cm³ (tetragonal, calculated from X-ray cell).", "Measured: volume 14.38 Å³/atom (diffraction)."], "structure": {"cell": {"a": 3.761, "c": 19.882}, "sites": [["La", "2a", 0, 0, 0], ["La", "4e", 0, 0, 0.3691], ["Ni", "4d", 0, 0.5, 0.25], ["B", "4e", 0, 0, 0.2006], ["N", "2b", 0, 0, 0.5], ["N", "4e", 0, 0, 0.1279]], "relaxed_in": "r²SCAN", "starting_structure": "a measured one from the Crystallography Open Database"}, "ground_state": {"method": "r²SCAN", "program": "dft", "energy_above_hull_meV_per_atom": 14, "magnetic_order": "none"}, "notes_on_the_results": {"notes": ["The wavevectors were chosen by the learned potentials PET-MAD and PET-OMat, which give 9.1 and 10.0 × 10⁻⁶/K for the mean coefficient at 300 K, on structures that the potentials relaxed and DFT didn't. In our tests such a set typically missed a denser one's mean coefficient by 1%, and one time in ten by 4%, and an axis by three times as much.", "By 1000 K its length along an axis has changed by over 1.7%, beyond which this first-order theory isn't trusted. At face value, and if the crystal stays solid, its mean coefficients in 10⁻⁶/K are 11.8 at 1000 K, 11.9 at 1300 K and an average of 11.3 from 300 to 1000 K, none of which is counted as a result.", "No mode at these wavevectors has a negative Grüneisen parameter.", "In DFT the crystal has no imaginary mode at the wavevectors that were calculated for these numbers, near the volume that zero-point motion gives it. The electrons are smeared by 0.25 eV, which can hide an instability that comes from states near the Fermi level. The crystal is stable throughout the zone in the learned potentials PET-MAD and PET-OMat, on structures that the potentials relaxed and DFT didn't.", "A separate calculation of its harmonic spectrum, by frozen waves, found no imaginary mode at its own wavevectors."]}, "run_times": {"this_property": ["The learned potential PET-MAD, relaxation, and quasi-harmonic phonons in supercells (10-atom unit cell): 1.8 min on 4 vCPUs (AMD EPYC).", "The learned potential PET-OMat, relaxation, and quasi-harmonic phonons in supercells (10-atom unit cell): 76 s on 4 vCPUs (AMD EPYC).", "r²SCAN single point, 16 runs (10 atoms, 512 k-points): 14 to 18 s each on 4 vCPUs (AMD EPYC), summing to 4.0 min.", "r²SCAN single point, 60 runs (40 atoms): from 31 s (56 k-points) to 1.7 min (60 k-points) on 16 vCPUs, summing to 45 min.", "Together these used 12 vCPU-hours."]}}